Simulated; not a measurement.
{"formula": "K2NaScBi2", "space_group": "Ibam", "property": "relaxed structure and formation energy", "method": {"name": "r²SCAN+rVV10", "program": "our DFT code"}, "notes": ["A learned potential took the relaxation's first steps, and DFT finished it. No distortion of lower symmetry was looked for, except any that an order of spins or orbitals brings, so the crystal may be unstable against one.", "The values with spin–orbit coupling rest on a further run, with no atom moved. All the others leave it out. In our tests on six compounds, our DFT code and VASP differed by 0.01 eV per atom on average in the coupling's effect on the formation energy.", "The hull is built from a list of measured and predicted phases of these elements, in the same method. Most of those were relaxed by a learned potential and then loosely by DFT, which in a few left the potential's cell as it was.", "In our tests the cohesive energies of 22 transition metals missed by 0.4 eV per atom on average, and a compound carries its elements' errors in proportion.", "Without spin–orbit coupling, which lowers free atoms of Tl, Pb, Bi and Po, the cohesive energy is too high.", "The formation energy is relative to bcc K, bcc Na, hcp Sc (ferromagnetic in r²SCAN+rVV10, unlike the real metal; the moments lower that metal by about 40 meV per Sc atom) and rhombohedral Bi.", "Our list of phases has no other structure of this formula, so none was compared.", "With spin–orbit coupling a gap in r²SCAN+rVV10 is usually too narrow, so it needn't be nearer the real one than the gap without."], "caution": "Some of these results are doubtful; see the notes after them.", "structure": {"cell": {"a": 7.284, "b": 16.304, "c": 7.218}, "sites": [["K", "8j", 0.2231, 0.1757, 0], ["Na", "4a", 0, 0, 0.25], ["Sc", "4b", 0.5, 0, 0.25], ["Bi", "8j", 0.2183, 0.3968, 0]], "relaxed_in": "r²SCAN+rVV10", "before_relaxation": {"source": "a calculated one from the Alexandria database", "space_group": "Ibam", "cell": {"a": 7.369, "b": 16.615, "c": 7.292}, "sites": [["K", "8j", 0.2245, 0.1754, 0], ["Na", "4a", 0, 0, 0.25], ["Sc", "4b", 0.5, 0, 0.25], ["Bi", "8j", 0.2159, 0.3966, 0]]}}, "values": {"formation_energy_eV_per_atom": -0.696, "energy_above_hull_meV_per_atom": 0, "cohesive_energy_eV_per_atom": 2.74, "band_gap_eV": 1.1, "gap_is_direct": false, "least_direct_gap_eV": 1.15, "density_g_per_cm3": 4.37, "volume_Å3_per_atom": 35.72, "magnetic_order": "none", "formation_energy_with_spin_orbit_eV_per_atom": -0.678, "band_gap_with_spin_orbit_eV": 0.96, "least_direct_gap_with_spin_orbit_eV": 1.02, "dimensions_of_bonding": 3, "is_polar": false, "nearest_neighbours_Å": {"Sc–Bi": 2.94, "Na–Bi": 3.21, "K–Bi": 3.6}, "neighbours": {"K": "5 Bi at 3.60 to 3.86 Å, 2 Na at 3.76 Å, 2 Sc at 3.94 Å and 4 K (2 at 4.36 and 2 at 4.37 Å) [1 more Bi at 4.57 Å]", "Na": "4 Bi at 3.21 Å, 2 Na at 3.61 Å, 2 Sc at 3.64 Å and 4 K at 3.76 Å", "Sc": "4 Bi at 2.94 Å, 2 Sc at 3.61 Å, 2 Na at 3.64 Å and 4 K at 3.94 Å", "Bi": "2 Sc at 2.94 Å, 2 Na at 3.21 Å and 5 K at 3.60 to 3.86 Å [1 more K at 4.57 Å]"}, "lowest_mixture_of_other_formulas": [{"formula": "K3ScBi2", "space_group": "Ibam", "share_of_atoms": 0.5, "formation_energy_eV_per_atom": -0.654, "structure_is_from": "Alexandria"}, {"formula": "KNa2Bi", "space_group": "Fm-3m", "share_of_atoms": 0.333, "formation_energy_eV_per_atom": -0.53, "structure_is_from": "the Materials Project"}, {"formula": "ScBi", "space_group": "P6_3/mmc", "share_of_atoms": 0.167, "formation_energy_eV_per_atom": -0.864, "structure_is_from": "our own calculations"}], "energy_above_that_mixture_meV_per_atom": -48}, "notes_on_the_results": {"notes": ["The relaxed crystal is itself among the listed phases, one from Alexandria.", "No moments survive from a start with parallel spins.", "The band gap is indirect, from a point near k = (0.5, 0, 0) to the zone-boundary point k = (0, 1, 0). The least direct gap lies at a point near k = (0.52, 0, 0). Here k is in the reciprocal axes of the conventional cell.", "Spin–orbit coupling narrows the gap in r²SCAN+rVV10 little, if at all. In our tests on such compounds of Pb, Bi or Po, that gap was typically 20 to 30% narrower than HSE06's, which may itself be too wide."], "on_the_method": {"known_error": "On compounds with a large volume per atom in our tests, it missed measured formation enthalpies by 0.06 eV per atom and volumes by 1.7% on average. Its competing phases and elements may have used any of our builds. Put on one zero, their energies agreed within 0.13 meV per atom in nine of ten, but about one magnetic run in fifty ended in another state."}}, "run_times": {"relaxation_and_ground_state": ["The learned potential PET-MAD, first guess at the structure, which DFT may not use (12 atoms): 14 s on 4 vCPUs (AMD EPYC).", "Our DFT code, r²SCAN+rVV10 single point, 2 runs (12 atoms): 12 s (16 k-points) and 30 s (24 k-points, spin-polarised) on 4 vCPUs (Intel Xeon).", "Our DFT code, r²SCAN+rVV10 relaxation (12 atoms, 24 k-points, 6 steps): 43 s on 4 vCPUs (Intel Xeon).", "Our DFT code, r²SCAN+rVV10 relaxation (12 atoms, 96 k-points, 2 steps): 7 s on 16 vCPUs (AMD EPYC).", "Our DFT code, r²SCAN+rVV10 single point with band energies (12 atoms, 32 k-points, bands at 30 k-points): 13 s on 16 vCPUs (Intel Xeon).", "Our DFT code, r²SCAN+rVV10 single point with band energies (12 atoms, 32 k-points, bands at 18 k-points): 23 s on 4 vCPUs (Intel Xeon).", "Our DFT code, r²SCAN+rVV10+SOC single point with band energies, 2 runs (12 atoms, 16 k-points): 7 s (bands at 12 k-points) and 37 s (with a search for the band edges over many further k-points) on 16 vCPUs.", "Together these used 25 vCPU-minutes."]}}